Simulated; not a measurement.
{"formula": "C8H5CuN7O2", "space_group": "P-1", "property": "Bader charges", "method": {"name": "r²SCAN+rVV10, with Bader's analysis of the density", "program": "our DFT code", "known_error": "In our tests on over 100 crystals, our DFT code's and VASP's mean charges of an element differed by 0.01 e in the median, and by about 0.3 e at most, in perchlorates, where our DFT code's match a calculation with all the electrons."}, "notes": ["Sites are numbered by element in the order of the structure's list, and are given only where an element's atoms differ by 0.05 e or more.", "A Bader charge is not an oxidation state: in a salt it's usually smaller, and in an alloy it also counts how the atoms share the space.", "Our own script averages the atoms' charges, and gives any maximum of the density on a bond between two like atoms of a non-metal or metalloid to those atoms.", "The remaining notes are on the crystal's structure and ground state.", "r²SCAN makes azides too stable beside N₂. So an azide can seem stable though the real one would release energy by giving off N₂.", "Without a U, the gap in r²SCAN+rVV10 of a compound with moments on an open d shell can be several times too narrow.", "r²SCAN+rVV10 can choose the wrong magnetic order, or give one to a crystal that really has none."], "caution": "The crystal's structure or ground state is in some doubt; see the notes after the results.", "structure": {"cell": {"a": 6.755, "b": 7.677, "c": 11.255, "alpha": 97.15, "beta": 106.22, "gamma": 113.14}, "sites": [["Cu", "1a", 0, 0, 0], ["Cu", "1d", 0.5, 0, 0], ["C", "2i", 0.0005, 0.1591, 0.3705], ["C", "2i", 0.0098, 0.3203, 0.5716], ["C", "2i", 0.1101, 0.7838, 0.5561], ["C", "2i", 0.1209, 0.9321, 0.7707], ["C", "2i", 0.2311, 0.1999, 0.428], ["C", "2i", 0.2421, 0.3661, 0.6257], ["C", "2i", 0.3001, 0.5416, 0.8456], ["C", "2i", 0.3536, 0.3039, 0.5556], ["O", "2i", 0.0209, 0.9988, 0.829], ["O", "2i", 0.3127, 0.9302, 0.8197], ["N", "2i", 0.2164, 0.88, 0.0418], ["N", "2i", 0.2377, 0.8215, 0.1369], ["N", "2i", 0.2568, 0.7641, 0.2265], ["N", "2i", 0.3337, 0.3125, 0.0888], ["N", "2i", 0.3706, 0.4855, 0.7535], ["N", "2i", 0.3963, 0.4191, 0.2025], ["N", "2i", 0.4825, 0.6682, 0.9446], ["H", "2i", 0.0752, 0.6316, 0.3728], ["H", "2i", 0.1224, 0.4901, 0.8377], ["H", "2i", 0.29, 0.8183, 0.6011], ["H", "2i", 0.3132, 0.1512, 0.3704], ["H", "2i", 0.4672, 0.6617, 0.3986]], "relaxed_in": "r²SCAN+rVV10", "starting_structure": "a measured one from the Crystallography Open Database"}, "values": {"mean_charges_e": {"Cu": 1.22, "C": 0.39, "O": -1.23, "N": -0.35, "H": 0.11}, "charges_of_unlike_sites_e": {"C1": -0.01, "C2": 0.01, "C3": -0.01, "C4": 1.71, "C5": 0.0, "C6": 0.3, "C7": 1.08, "C8": 0.02, "N1": -0.39, "N2": -0.18, "N3": -0.02, "N4": -0.12, "N5": -0.92, "N6": -0.05, "N7": -0.74, "H1": 0.09, "H2": 0.19, "H3": 0.08, "H4": 0.09, "H5": 0.11}, "mean_basin_volumes_Å3": {"Cu": 9.4, "C": 9.9, "O": 15.0, "N": 13.0, "H": 6.4}}, "ground_state": {"method": "r²SCAN+rVV10", "program": "our DFT code", "energy_above_hull_meV_per_atom": 350, "magnetic_order": "ferromagnetic", "kind_of_order_is_decided_in_this_method": false}, "notes_on_the_results": {"notes": ["The basins leave out 3% of the cell, where the density is under 0.001 electrons per bohr³.", "The remaining notes are on the crystal's structure and ground state.", "Its volume ends 6% smaller than in the measured structure from which it began. The calculation leaves out thermal and zero-point expansion.", "The magnetic order is undecided, since the lowest states are too close to rank with confidence."]}, "run_times": {"this_property": ["Our DFT code, r²SCAN+rVV10 single point with Bader charges (46 atoms, 100 k-points, spin-polarised): 1.7 min on 16 vCPUs (AMD EPYC)."]}}